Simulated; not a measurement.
{"formula": "Al6(BO3)5F3", "space_group": "P6_3/m", "property": "elastic stiffness", "method": {"name": "r²SCAN, from the stresses under strains of about 1% with the atoms relaxed, at 0 K", "program": "dft", "known_error": "In our tests of r²SCAN on semiconductors and insulators without moments, the bulk modulus was typically 6% from the measured one (167 crystals), and the shear modulus 4%, mostly too high (57)."}, "notes": ["The constants are the independent ones, in Voigt's notation, with x along a and y in the plane of a and b.", "The first three moduli are a polycrystal's, as Hill's means of Reuss's and Voigt's bounds, and they give the sound speeds and the Debye temperature. The hydrostatic bulk modulus is a single crystal's, in the limit of zero pressure. The minimum conductivity is Cahill's estimate of what vibrations alone would carry in the same solid fully disordered, at high temperature, and isn't the crystal's.", "An elastically stable crystal can still have unstable vibrations.", "The remaining notes are on the crystal's structure and ground state.", "The gap in r²SCAN is typically 20 to 30% too narrow, by our tests."], "structure": {"cell": {"a": 8.558, "c": 8.172}, "sites": [["Al", "12i", 0.0152, 0.3525, 0.0753], ["B", "4f", "1/3", "2/3", 0.5543], ["B", "6h", 0.2335, 0.231, 0.25], ["O", "6h", 0.3029, 0.1167, 0.25], ["O", "12i", 0.0884, 0.8035, 0.1017], ["O", "12i", 0.1501, 0.561, 0.5545], ["F", "6h", 0.1128, 0.5001, 0.25]], "relaxed_in": "r²SCAN", "starting_structure": "a measured one from the Crystallography Open Database"}, "values": {"bulk_modulus_GPa": 164, "shear_modulus_GPa": 105, "young_modulus_GPa": 260, "poisson_ratio": 0.23, "elastically_stable": true, "elastic_constants_GPa": {"C11": 319, "C12": 102, "C13": 67.6, "C33": 360, "C44": 86.9}, "density_g_per_cm3": 3.29, "hydrostatic_bulk_modulus_GPa": 164, "bulk_modulus_bounds_GPa": [164, 164], "shear_modulus_bounds_GPa": [103, 107], "universal_anisotropy_index": 0.18, "bulk_over_shear_modulus": 1.55, "young_moduli_along_x_y_z_GPa": [280, 280, 338], "linear_compressibilities_along_x_y_z_per_TPa": [2.05, 2.05, 2.01], "longitudinal_sound_speed_km_per_s": 9.62, "transverse_sound_speed_km_per_s": 5.66, "mean_sound_speed_km_per_s": 6.27, "debye_temperature_K": 900, "minimum_lattice_thermal_conductivity_W_per_m_K": 2.7}, "measured": ["Measured: density 3.28 g/cm³ (jeremejevite, single crystal).", "Measured: density 3.3 g/cm³ (jeremejevite)."], "ground_state": {"method": "r²SCAN", "program": "dft", "energy_above_hull_meV_per_atom": 0, "magnetic_order": "none"}, "run_times": {"this_property": ["r²SCAN relaxation in a fixed cell for the elastic constants, 5 runs (58 atoms, 4×4×4 k-mesh): from 14 s (1 step) to 76 s (5 steps) on 16 vCPUs (AMD EPYC), summing to 3.8 min."]}}